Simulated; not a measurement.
{"step": "NH3* → NH2* + H*", "covered_by": "CH2CHCH2*, 2 in the cell, or 1.8 a nm²", "face": "Ir(211)", "about": "Part of a network of reactions for the thermal atomic layer deposition of Ir on itself. The slab was cut from the crystal at rev-vdW-DF2's lattice (a = 3.859 Å), and is 8.5 Å thick, with its lowest 50% of atoms held. It has (111) terraces three atoms wide, between (100) steps. In rev-vdW-DF2's tests of this slab with Cl, CO and an adatom, a finer k-mesh than the energies' moved an energy of adsorption by up to 0.008 eV (0.4%), a wider cell (where the site was the same) by 0.009 eV (0.5%), and more held layers by 0.02 eV (1.2%), where the percentages are of those energies' mean size.", "method": "Plane-wave PAW DFT in our DFT code. rev-vdW-DF2 made the structures and vibrations, from starts that learned potentials proposed, and r²SCAN+rVV10, optB88-vdW and RPBE are single points on those structures. optB88-vdW is close kin to rev-vdW-DF2, so their agreement shows little. RPBE has no dispersion, so it binds large fragments too weakly, to the slab and to each other. A star marks what is adsorbed. Energies are electronic, with no zero-point energy unless they say so. PET-MAD ran with D3 dispersion. The slab is Ir72, with its lowest 36 atoms held, in a cell of 1.09 nm² by 25 Å, with a dipole correction. Its k-mesh is 2×2 shifted for structures and 3×3 shifted for energies, which are extrapolated from a Gaussian smearing of 0.2 eV. Each energy had a search for lower electronic states. rev-vdW-DF2's also tested for a magnet, and the other methods have spin only where it found one. In a bond or a structure the slab's atoms are marked (s) and the layer's (l), and z is from the slab's highest atom under the layer alone. Atoms count as bonded within 1.22 times the sum of their covalent radii plus 0.1 Å, and hollows of different stacking aren't told apart. Wavenumbers are with the slab held still, so by the reduced mass the stretch of a bond to one of its atoms is too low, by up to about half where that atom is much the lighter. The layer is held still too, so the stretch of a heavy atom's bond to one of its light atoms can be several times too low. The layer's copies are spectators, and whatever the equation names is added to them. Every structure has that same count, which stay whole on the slab but are arranged anew, and its energy is taken against the layer alone, as its own search arranged it, which needn't be the lowest way. What is added can squeeze the spectators into the rest of a small cell, which can cost more than on a wide face at this coverage. Only a metal atom that is added, bare or in a complex, may bond to spectators, and not if one of its ligands is their like. Any other bond to one counts as another species, and so as another step. Whether such a layer would form, or last at a process's temperature, isn't tested here. Each reactant and product is at its lowest found, in a cell of its own with the whole layer.", "the_layer_alone_in_rev-vdW-DF2": {"copies_by_their_bonds": {"C to 1 Ir (×2); C to 2 Ir": 2}}, "search": "The learned potential PET-MAD began 18 scans and 40 guesses with the bonds half made, tried tops in 112 further arrangements of the spectators, and refined the lowest. DFT tried 3 of its lowest paths, and a lower one may exist. Moves between sites, of the spectators too, are taken to be faster than the step.", "known_errors": ["Against 15 barriers of small molecules on Ru, Rh, Ir and NiAl, derived from measurements (three are those of functionals that match molecular beams, one of them RPBE), the mean absolute error was 0.41 eV (46% of the mean size) in rev-vdW-DF2, 0.50 (55%) in r²SCAN+rVV10, 0.35 (39%) in optB88-vdW and 0.16 (18%) in RPBE. On average rev-vdW-DF2 put the 7 from the gas 0.56 eV (77%) too low, the 5 splittings on the surface 0.29 eV (31%) too low and the 3 recombinations 0.28 eV (22%) too high. In rev-vdW-DF2, 29 differences between them of over 0.2 eV (0.87 on average) were 58% off, and 86% had the right sign. So rev-vdW-DF2 missed our pass mark (0.2 eV and 25%, with differences under 50% off and 85% right in sign). RPBE met it. Trends between faces are barely tested. No measured case had a halogen, a precursor or a large ligand, or was on Mo or a silicide.", "That check is of clean faces. Among spectators only two values were checked, water's binding among O on Ru and CO's barrier to burning among O on Rh (with 0.44 of a layer, against the measured 0.5), and the mean absolute error was 0.18 eV (20% of the mean size) in rev-vdW-DF2, 0.33 (37%) in r²SCAN+rVV10, 0.18 (21%) in optB88-vdW and 0.27 (30%) in RPBE. These are too few for a pass.", "A lower arrangement may exist. A fragment that is no step's reactant has seldom had such a start.", "Of 161 random states and tops on covered faces, a search twice as long from another seed found one lower by over 0.1 eV for 29 (18%), by 1.12 eV at most, and only a higher one for 25. It found one for 1 of the 2 that had none.", "In 14 random cases with no spin in the narrower cells, VASP's r²SCAN+rVV10 gave the saddles' heights over their two ends within 0.008 eV of this program's on average (1.0% of their mean size), and 0.04 eV at worst."], "outcome": "The top is a saddle that was converged on DFT's forces, with a negative curvature along its mode. DFT relaxations from its two sides gave the structures before and after it. Those could stop at 0.05 eV/Å, so either may be a shelf and no true minimum.", "top_above_the_reactants_eV": {"covered": {"rev-vdW-DF2": 0.93, "r²SCAN+rVV10": 0.99, "optB88-vdW": 0.95, "RPBE": 0.93, "range": "0.06 eV, 6% of their mean size (0.06 eV without RPBE)"}, "clean": {"rev-vdW-DF2": 0.92, "r²SCAN+rVV10": 0.9, "optB88-vdW": 0.96, "RPBE": 0.99}}, "top_above_the_free_molecule_eV": {"covered": {"rev-vdW-DF2": -0.22, "r²SCAN+rVV10": -0.28, "optB88-vdW": -0.19, "RPBE": 0.39, "range": "0.67 eV, 248% of their mean size (0.09 eV without RPBE)", "signs": "differ, but only by RPBE's"}, "clean": {"rev-vdW-DF2": -0.54, "r²SCAN+rVV10": -0.73, "optB88-vdW": -0.47, "RPBE": 0.04}}, "top_above_the_products_eV": {"covered": {"rev-vdW-DF2": 1.62, "r²SCAN+rVV10": 1.76, "optB88-vdW": 1.62, "RPBE": 1.59, "range": "0.17 eV, 10% of their mean size (0.14 eV without RPBE)"}, "clean": {"rev-vdW-DF2": 1.53, "r²SCAN+rVV10": 1.61, "optB88-vdW": 1.53, "RPBE": 1.52}}, "reaction_energy_eV": {"covered": {"rev-vdW-DF2": -0.69, "r²SCAN+rVV10": -0.77, "optB88-vdW": -0.67, "RPBE": -0.66, "range": "0.11 eV, 16% of their mean size (0.10 eV without RPBE)", "signs": "agree"}, "clean": {"rev-vdW-DF2": -0.61, "r²SCAN+rVV10": -0.71, "optB88-vdW": -0.57, "RPBE": -0.53}}, "rise_of_the_top_from_the_clean_face_eV": {"rev-vdW-DF2": 0.33, "r²SCAN+rVV10": 0.45, "optB88-vdW": 0.28, "RPBE": 0.35, "range": "0.17 eV, 48% of their mean size (0.17 eV without RPBE)", "signs": "agree"}, "rates": {"about": "By transition-state theory, at kT/h over the highest in free energy of the top and the two sides, with no tunnelling, diffusion or count of equivalent paths. Where two fragments meet, a constant is per site, and is to be multiplied by both coverages. The adsorbate's atoms vibrate harmonically on a rigid slab, with imaginary modes and those under 50 cm⁻¹ raised to that, which understates the entropy of what is loosely bound. They leave out the layer's own vibrations and the entropy of its arrangements.", "°C": [200, 300, 400], "forward": {"rev-vdW-DF2_zero_point_change_to_the_top_eV": -0.22, "rev-vdW-DF2_prefactor_over_the_top_at_300_°C_per_s": "3.7e+12", "log10_rate_constant_per_s": {"rev-vdW-DF2": [5.0, 6.3, 7.3], "r²SCAN+rVV10": [4.3, 5.8, 6.9], "optB88-vdW": [4.7, 6.2, 7.2], "RPBE": [4.9, 6.3, 7.3], "range": [0.7, 0.5, 0.4], "range_without_RPBE": [0.7, 0.5, 0.4]}}, "backward": {"rev-vdW-DF2_zero_point_change_to_the_top_eV": -0.08, "rev-vdW-DF2_prefactor_over_the_top_at_300_°C_per_s": "2.9e+13", "log10_rate_constant_per_s": {"rev-vdW-DF2": [-3.1, -0.1, 2.0], "r²SCAN+rVV10": [-4.6, -1.4, 0.9], "optB88-vdW": [-3.0, -0.1, 2.0], "RPBE": [-2.7, 0.2, 2.2], "range": [1.9, 1.6, 1.3], "range_without_RPBE": [1.6, 1.3, 1.1]}}, "from_the_gas": {"about": "Of an ideal gas that is trapped at every collision, and then either leaves or takes this step, on 15 sites a nm². It assumes a free way to where the path begins, which may be a ready hole in the layer, so the real chance may be orders of magnitude lower.", "collisions_per_site_and_s_at_10_Pa": [20000.0, 18000.0, 16000.0], "log10_chance_per_collision_if_the_way_in_is_free": {"rev-vdW-DF2": [-0.1, -0.3, -0.4], "r²SCAN+rVV10": [0.0, -0.1, -0.2], "optB88-vdW": [-0.2, -0.4, -0.6], "RPBE": [-5.9, -5.3, -4.8], "range": [5.9, 5.2, 4.6], "range_without_RPBE": [0.2, 0.3, 0.4]}}}, "in_rev-vdW-DF2": {"apart": {"NH3*": "N to 1 Ir", "H*": "H to 2 Ir", "NH2*": "N to 2 Ir"}, "along_the_path": {"before": {"eV_against_the_top_on_the_structures_mesh": -0.9, "parting_N1–H2_Å": 1.03, "bonded": "N to 1 Ir"}, "top": {"eV_against_the_top_on_the_structures_mesh": 0.0, "parting_N1–H2_Å": 1.57, "bonded": "N to 1 Ir; H to 1 Ir"}, "after": {"eV_against_the_top_on_the_structures_mesh": -0.62, "parting_N1–H2_Å": 2.85, "bonded": "N to 1 Ir; H to 1 Ir"}}, "at_the_top": {"bonds_to_the_slab_Å": {"N1–Ir(s)": [2.03], "H2–Ir(s)": [1.7]}, "own_bonds_Å": {"N1–H3": 1.02, "N1–H4": 1.02}, "bader_charge_e": -0.11, "bader_charges_e": {"N1": -0.96, "H2": 0.1, "H3": 0.38, "H4": 0.37}, "work_function_eV": {"the_layer_alone": 4.35, "with_it": 4.17}, "wavenumbers_cm-1": "948i 72 162 375 489 567 703 783 1434 1478 3359 3483", "to_the_nearest_spectators_Å": ["N1–H(l) 2.64", "H2–H(l) 2.68"], "structure_Å": "N1 0.00 0.00 1.80; H2 1.21 -0.84 1.26; H3 0.40 0.90 2.09; H4 -0.33 -0.55 2.60; Ir(s) -0.94 -0.11 0.00; Ir(s) 1.11 -1.87 -0.08; H(l) -2.31 1.02 2.59; H(l) 2.63 -2.71 2.57"}}, "doubts": ["The barrier to getting through the layer from the gas has no estimate here, and may be what limits this step."], "run_times": ["a search for a fragment's layers with the learned potential PET-MAD (136 atoms): 4,141 s on 16 vCPUs (AMD EPYC).", "anneals by molecular dynamics, and relaxations with a learned potential, and not DFT (88 atoms): 62 s on one shared H100.", "relaxations with a learned potential, and not DFT (88 atoms): 2 s on one shared H100.", "rev-vdW-DF2 relaxation of a slab in our DFT code, 4 runs (88 atoms): 135 to 250 s each on 16 vCPUs (AMD EPYC).", "rev-vdW-DF2 single point on a slab in our DFT code, with a search for lower electronic states, 4 runs (88 to 92 atoms): 65 to 674 s each on 16 vCPUs (AMD EPYC, Intel Xeon).", "a search for a fragment's poses with the learned potential PET-MAD (76 atoms): 95 s on 16 vCPUs (AMD EPYC).", "a search for a step's saddles with the learned potential PET-MAD, 2 runs (76 to 92 atoms): 374 to 2,461 s each on 16 vCPUs (Intel Xeon).", "a search for a fragment's poses among spectators with the learned potential PET-MAD (92 atoms): 469 s on 16 vCPUs (Intel Xeon).", "rev-vdW-DF2 search for a saddle and its ends in our DFT code, with the learned potential PET-MAD choosing the steps (92 atoms): 1,299 s on 16 vCPUs (AMD EPYC).", "r²SCAN+rVV10 single point on a slab in our DFT code, with a search for lower electronic states, 2 runs (88 to 92 atoms): 218 to 243 s each on 16 vCPUs (AMD EPYC).", "optB88-vdW single point on a slab in our DFT code, with a search for lower electronic states, 2 runs (88 to 92 atoms): 123 to 134 s each on 16 vCPUs (Intel Xeon).", "RPBE single point on a slab in our DFT code, with a search for lower electronic states, 2 runs (88 to 92 atoms): 40 to 53 s each on 16 vCPUs (AMD EPYC, Intel Xeon).", "rev-vdW-DF2 force constants of an adsorbate by finite differences in our DFT code (92 atoms): 697 s on 16 vCPUs (Intel Xeon)."]}